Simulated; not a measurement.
{"formula": "LaAg2O4", "space_group": "C2/c", "property": "lattice thermal conductivity", "of": {"temperature_K": 600}, "method": {"name": "the phonons' Boltzmann equation with three-phonon, four-phonon and isotope scattering but none by spins, and wave-like tunnelling between branches, on forces from r²SCAN", "program": "The DFT code, phono3py 4.13 and FourPhonon 1.3, with our own scripts for the force constants", "known_error": "In our test of r²SCAN near 300 K on 44 crystals that are bonded in three dimensions, it lay typically 13% above single crystals' measured values and 50% above polycrystals', and one in ten was off by a factor of 2. None of those was a metal or a magnet, or held hydrogen."}, "notes": ["The crystal is taken as perfectly ordered, and any mixing of its elements on one kind of site, as in a solid solution, would usually lower the conductivity, and greatly if their masses differ widely.", "The conductivity is a mean over directions, for the perfect lattice as it is at 0 K, whether or not that survives to this temperature.", "The force constants were fitted to the forces in 100 randomly displaced supercells, with Born charges found by perturbation theory with PBEsol+U, on the crystal as relaxed in that, with a U of 5 eV on Ag.", "The forces are those of the antiferromagnetic state that was calculated, at 0 K. Heat that the spins carry is left out, and so is their scattering of phonons. That scattering would lower the lattice's part, above all where the spins are disordered. In our test at 300 K, MnF₂, MnO and MnTe, and NiO and Fe₂O₃ with a U, came out at 0.7 to 1.4 times their measured conductivities, but Cr₂O₃ at 3.4 times.", "The strongest bonds set the cubic forces' share, which says little of a loosely held atom.", "The carriers' medians are weighted by the heat that each mode carries, and that of the free path needn't be the product of the other two. These medians follow whichever modes still carry the heat, so more scattering can raise them.", "Branches are counted from the lowest at each wavevector.", "The phonons' mesh has 630 wavevectors, and a listed mode's share of the heat is that of all its equivalent wavevectors together. The modes nearest Γ also stand for the longer waves that the mesh misses, so their shares, and those of the lowest frequencies, depend on the mesh.", "Tunnelling between branches is in the conductivity, and is left out of the shares of the heat and of the medians.", "An element's sites are numbered in the order in which the structure lists them.", "The heat capacity and the diffusivity too are the vibrations' alone.", "Wavevectors q are in the reciprocal axes of the conventional cell.", "The remaining notes are on the crystal's structure and ground state.", "r²SCAN can choose the wrong magnetic order, or give one to a crystal that really has none."], "caution": "The crystal's structure or ground state is in some doubt; see the notes after the results.", "structure": {"cell": {"a": 8.47, "b": 10.373, "c": 6.054, "beta": 133.45}, "sites": [["Ag", "4a", 0, 0, 0], ["Ag", "4c", 0.25, 0.25, 0], ["La", "4e", 0, 0.3754, 0.25], ["O", "8f", 0.1593, 0.181, 0.2086], ["O", "8f", 0.2002, 0.4256, 0.0878]], "relaxed_in": "r²SCAN", "starting_structure": "a guess, made by putting other elements into another crystal's structure, and relaxing or resizing it with learned potentials"}, "values": {"conductivity_W_per_m_K": 5.1, "conductivity_by_axis_W_per_m_K": {"a": 5.2, "b": 5.3, "c": 5.1}, "principal_conductivities_W_per_m_K": [4.7, 5.3, 5.3], "isotopically_pure_conductivity_W_per_m_K": 5.1, "conductivity_in_100_nm_grains_W_per_m_K": 3.8, "conductivity_by_axis_within_one_100_nm_grain_W_per_m_K": {"a": 3.8, "b": 4.0, "c": 3.7}, "frequency_below_which_heat_is_carried_in_100_nm_grains_cm-1": {"50%": 67, "90%": 155}, "percent_of_heat_by_the_lowest_three_branches_in_100_nm_grains": 69, "lattice_thermal_diffusivity_mm2_per_s": 1.8, "isochoric_heat_capacity_MJ_per_m3_K": 2.86, "heat_carriers": {"median_free_path_nm": 29, "median_speed_km_per_s": 2.4, "median_lifetime_ps": 10, "percent_of_heat_capacity_that_carries_half_the_heat": 1.1}, "frequency_below_which_heat_is_carried_cm-1": {"50%": 55, "90%": 130}, "percent_of_heat_by_frequency_cm-1": {"0 to 25": 12, "25 to 50": 29, "50 to 75": 25, "75 to 100": 15, "100 to 125": 8, "125 to 150": 3, "150 to 175": 2, "175 to 200": 1, "200 to 225": 0, "over 225": 5}, "percent_of_heat_by_branch": {"1": 29, "2": 23, "3": 25, "4": 3, "5": 3, "6": 2, "7 to 42": 15}, "modes_that_carry_the_most_heat": [{"branch": 3, "at": "q = (1/7, 0, 0)", "equivalent_wavevectors": 2, "frequency_cm-1": 37, "speed_km_per_s": 4.7, "lifetime_ps": 30, "percent_of_heat": 2.0}, {"branch": 3, "at": "q = (1/7, 0, −1/9)", "equivalent_wavevectors": 2, "frequency_cm-1": 33, "speed_km_per_s": 5.1, "lifetime_ps": 30, "percent_of_heat": 1.9}, {"branch": 3, "at": "q = (1/7, 1/5, −1/9)", "equivalent_wavevectors": 4, "frequency_cm-1": 50, "speed_km_per_s": 5.4, "lifetime_ps": 14, "percent_of_heat": 1.8}, {"branch": 3, "at": "q = (0, 1/5, 0)", "equivalent_wavevectors": 2, "frequency_cm-1": 40, "speed_km_per_s": 6.1, "lifetime_ps": 18, "percent_of_heat": 1.6}, {"branch": 3, "at": "q = (1/7, 1/5, 0)", "equivalent_wavevectors": 4, "frequency_cm-1": 52, "speed_km_per_s": 5.2, "lifetime_ps": 13, "percent_of_heat": 1.6}, {"branch": 1, "at": "q = (1/7, 0, 0)", "equivalent_wavevectors": 2, "frequency_cm-1": 17, "speed_km_per_s": 3.0, "lifetime_ps": 58, "percent_of_heat": 1.5}, {"branch": 3, "at": "q = (0, 0, 1/9)", "equivalent_wavevectors": 2, "frequency_cm-1": 40, "speed_km_per_s": 4.7, "lifetime_ps": 24, "percent_of_heat": 1.5}, {"branch": 3, "at": "q = (0, 1/5, 1/9)", "equivalent_wavevectors": 4, "frequency_cm-1": 55, "speed_km_per_s": 5.2, "lifetime_ps": 12, "percent_of_heat": 1.4}], "heat_capacity_weighted_anharmonic_linewidth_percent_of_frequency": 2.9, "cubic_forces_at_classical_thermal_displacements_percent_of_harmonic": 26, "four_phonon_percent_of_heat_carrying_phonons_scattering": 8, "tunnelling_percent_of_conductivity": 8}, "ground_state": {"method": "r²SCAN", "program": "dft", "energy_above_hull_meV_per_atom": 0, "magnetic_order": "antiferromagnetic"}, "notes_on_the_results": {"notes": ["The direction of the lowest principal value lies 15° from the normal to a and b.", "The conductivity would be 9% higher without four-phonon scattering, and unchanged in the relaxation-time approximation.", "Our own correction for the longest sound waves, which phono3py's mesh samples poorly, gives 11% of the conductivity.", "The grains' walls are taken to scatter every phonon. The conductivity in grains includes 0.43 W/(m K) of tunnelling, which was calculated again with the walls' scattering added to the modes' widths. The values by axis within one grain include tunnelling.", "Tunnelling isn't calculated again for the mean values without four-phonon scattering and with one isotope of each element, but is held at 0.43 W/(m K).", "By the fitted force constants, the lowest optical mode at Γ is 102 cm⁻¹, moving the atoms mostly along c, with 78% of its kinetic energy on Ag (72% on Ag1) and 20% on La; and the lowest mode of the waves that double the cell, at q = (1/2, 1/2, 1/2), is 59 cm⁻¹, with 58% of its kinetic energy on La, 26% on Ag (26% on Ag1) and 16% on O (11% on O1). A mode can be low because its atoms are heavy, so these shares needn't show which atom is held most loosely.", "A separate calculation of its harmonic spectrum, by frozen waves, found no imaginary mode at its own wavevectors.", "The remaining notes are on the crystal's structure and ground state.", "Without a U, the gap in r²SCAN of a compound with moments on an open d shell can be several times too narrow."]}, "run_times": {"this_property": ["Drawing of randomly displaced supercells: 2 s on 4 vCPUs (Intel Xeon).", "r²SCAN single point, 104 runs (spin-polarised): from 12 s (42 atoms, 12 k-points) to 54 s (70 atoms, 16 k-points) on 16 vCPUs, summing to 47 min.", "PBEsol+U single point, 4 runs (14 atoms, spin-polarised): from 6 s (3×3×3 k-mesh, light settings) to 18 s (60 k-points) on 4 vCPUs (AMD EPYC), summing to 47 s.", "PBEsol+U single point, 2 runs (14 atoms, spin-polarised): 11 s (6×6×6 k-mesh) and 18 s (192 k-points) on 16 vCPUs (AMD EPYC).", "PBEsol+U search for the lowest filling of the orbitals, 2 runs (14 atoms, 16 k-points, spin-polarised, light settings): 7 to 19 s each on 4 vCPUs (AMD EPYC).", "PBEsol+U relaxation (14 atoms, 5×5×5 k-mesh, spin-polarised, 7 steps): 22 s on 16 vCPUs (AMD EPYC).", "PBEsol+U single point with band energies, 2 runs (14 atoms, 192 k-points, spin-polarised): 22 s (bands at 119 k-points) and 39 s (bands at 345 k-points) on 16 vCPUs (AMD EPYC).", "PBEsol+U DFPT permittivity and Born charges with their ground state (14 atoms, 192 k-points, further k-points of its own for the field's response, spin-polarised): 2.6 min on 16 vCPUs (AMD EPYC).", "phono3py and FourPhonon, phonon Boltzmann transport with three-phonon scattering and randomly sampled four-phonon processes, after a fit of force constants to given forces (14 atoms, 630 three-phonon q-points): 6.0 min on 16 vCPUs (Intel Xeon).", "Together these used 15 vCPU-hours."]}}